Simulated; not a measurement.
{"formula": "Zr20Sn13", "space_group": "P2/m", "property": "relaxed structure and formation energy", "method": {"name": "r²SCAN", "program": "dft", "known_error": "On alloys and other crystals with few anions or none in our tests, it missed measured formation enthalpies by 0.05 eV per atom and volumes by 1.5% on average. Its competing phases and elements may have used any of our builds. Put on one zero, their energies agreed within 0.13 meV per atom in nine of ten, but about one magnetic run in fifty ended in another state."}, "notes": ["A learned potential took the relaxation's first steps, and DFT finished it. No distortion of lower symmetry was looked for, except any that an order of spins or orbitals brings, so the crystal may be unstable against one.", "The values with spin–orbit coupling rest on a further run, with no atom moved. All the others leave it out.", "The hull is built from a list of measured and predicted phases of these elements, in the same method. Most of those were relaxed by a learned potential and then loosely by DFT, which in a few left the potential's cell as it was.", "In our tests the cohesive energies of 22 transition metals missed by 0.4 eV per atom on average, and a compound carries its elements' errors in proportion.", "The states at the Fermi level are averaged over about 0.1 eV.", "A label such as Zr1 counts that element's sites, in the structure's order.", "The formation energy is relative to ω-Zr (lower in r²SCAN than its usual form) and grey Sn.", "Our list of phases has no other structure of this formula, so none was compared.", "The relaxed crystal is itself among the listed phases, one from the Materials Project.", "r²SCAN puts grey tin, the reference for Sn, about 0.1 eV per atom too far below white tin, the metal (against the real difference in Mehl et al., arXiv:2010.07168). So a metal's formation energy can be about 0.1 eV too high for each Sn atom, as our fit to measured intermetallics also finds, with a wide scatter. That changes its energy above the hull only where elemental Sn is a competing phase."], "structure": {"cell": {"a": 5.865, "b": 14.881, "c": 8.602, "beta": 89.92}, "sites": [["Zr", "2i", 0, 0.3344, 0], ["Zr", "2j", 0.5, 0.3344, 0], ["Zr", "2k", 0, 0.1676, 0.5], ["Zr", "2l", 0.5, 0.1669, 0.5], ["Zr", "2m", 0.2699, 0, 0.2677], ["Zr", "2n", 0.2506, 0.5, 0.7515], ["Zr", "4o", 0.2491, 0.3788, 0.3763], ["Zr", "4o", 0.2673, 0.1364, 0.8666], ["Sn", "1a", 0, 0, 0], ["Sn", "2m", 0.2406, 0, 0.6142], ["Sn", "2n", 0.2496, 0.5, 0.1092], ["Sn", "4o", 0.2423, 0.198, 0.1971], ["Sn", "4o", 0.2515, 0.3086, 0.6919]], "relaxed_in": "r²SCAN", "before_relaxation": {"source": "a calculated one from the Materials Project", "space_group": "P2/m", "cell": {"a": 5.912, "b": 14.94, "c": 8.607, "beta": 90.02}, "sites": [["Zr", "2i", 0, 0.334, 0], ["Zr", "2j", 0.5, 0.3342, 0], ["Zr", "2k", 0, 0.1667, 0.5], ["Zr", "2l", 0.5, 0.1665, 0.5], ["Zr", "2m", 0.27, 0, 0.2691], ["Zr", "2n", 0.2528, 0.5, 0.7496], ["Zr", "4o", 0.2507, 0.3779, 0.3741], ["Zr", "4o", 0.2694, 0.1371, 0.8652], ["Sn", "1a", 0, 0, 0], ["Sn", "2m", 0.2417, 0, 0.615], ["Sn", "2n", 0.248, 0.5, 0.1076], ["Sn", "4o", 0.2413, 0.1978, 0.1965], ["Sn", "4o", 0.2504, 0.3084, 0.6908]]}}, "values": {"formation_energy_eV_per_atom": -0.635, "energy_above_hull_meV_per_atom": 3, "cohesive_energy_eV_per_atom": 5.37, "band_gap_eV": 0.0, "states_at_fermi_level_per_eV_per_atom": 0.53, "unenhanced_sommerfeld_coefficient_mJ_per_K2_per_mol_of_atoms": 1.25, "density_g_per_cm3": 7.45, "volume_Å3_per_atom": 22.75, "magnetic_order": "none", "formation_energy_with_spin_orbit_eV_per_atom": -0.637, "band_gap_with_spin_orbit_eV": 0.0, "states_at_fermi_level_with_spin_orbit_per_eV_per_atom": 0.53, "dimensions_of_bonding": 3, "is_polar": false, "nearest_neighbours_Å": {"Zr–Sn": 2.8, "Zr–Zr": 2.93}, "neighbours": {"Zr1 and Zr2": "8 Zr (2 at 2.93 and 6 at 3.45 to 3.61 Å) and 6 Sn at 3.00 to 3.06 Å", "Zr3": "8 Zr (2 at 2.93 and 6 at 3.55 to 3.62 Å) and 6 Sn (2 at 3.00, 2 at 3.03 and 2 at 3.05 Å)", "Zr4": "8 Zr (2 at 2.93, 4 at 3.46 and 2 at 3.64 Å) and 6 Sn (4 at 3.05 and 2 at 3.07 Å)", "Zr5 and Zr8": "6 Sn at 2.80 to 3.17 Å and 6 Zr at 3.45 to 3.58 Å", "Zr6 and Zr7": "5 Sn at 2.89 to 3.17 Å and 10 Zr at 3.58 to 3.70 Å", "Sn1": "6 Zr (2 at 2.80 and 4 at 2.81 Å) [octahedron]", "Sn2": "9 Zr at 2.98 to 3.16 Å and 1 Sn at 3.44 Å", "Sn3, Sn4 and Sn5": "9 Zr at 2.89 to 3.17 Å and 2 Sn at 3.46 to 3.53 Å"}, "lowest_mixture_of_other_formulas": [{"formula": "Zr5Sn3", "space_group": "P6_3/mcm", "share_of_atoms": 0.727, "formation_energy_eV_per_atom": -0.633, "structure_is_from": "the Materials Project"}, {"formula": "Zr5Sn4", "space_group": "P6_3/mcm", "share_of_atoms": 0.273, "formation_energy_eV_per_atom": -0.65, "structure_is_from": "the Materials Project"}], "energy_above_that_mixture_meV_per_atom": 3}, "notes_on_the_results": {"notes": ["No lower state came from starting with parallel or opposed spins."]}, "run_times": {"relaxation_and_ground_state": ["The learned potential PET-MAD, first guess at the structure, which DFT may not use (33 atoms): 11 s on 4 vCPUs (Intel Xeon).", "r²SCAN single point, 15 runs: from 15 s (33 atoms, 48 k-points, spin-polarised, light settings) to 2.2 min (66 atoms, 24 k-points, spin-polarised, light settings) on 16 vCPUs, summing to 11 min.", "r²SCAN relaxation (33 atoms, 56 k-points, 5 steps): 23 s on 16 vCPUs (AMD EPYC).", "r²SCAN single point with band energies (33 atoms, 60 k-points, bands at 124 k-points): 81 s on 16 vCPUs (Intel Xeon).", "r²SCAN single point with density of states (33 atoms, 24 k-points, 192-point k-mesh for the density of states): 21 s on 16 vCPUs (AMD EPYC).", "r²SCAN+SOC single point with density of states (33 atoms, 24 k-points, 192-point k-mesh for the density of states): 4.3 min on 16 vCPUs (Intel Xeon).", "Together these used 4.7 vCPU-hours."]}}